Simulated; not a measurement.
{"material": "amorphous Mg₀.₆Si₀.₄O₁.₀₂N₀.₂₅ on 4H-SiC", "family": "amorphous insulators on GaN and silicon carbide", "design": {"channel": "4H-SiC", "host": "Mg", "guest": "Si", "share": 0.4, "nitrogen": 0.2}, "what": "one periodic stack of amorphous Mg₀.₆Si₀.₄O₁.₀₂N₀.₂₅ and 4H-SiC(0001), with two interfaces", "formula": "Mg32C120H24N16O62Si141", "method": "Quenched from the melt with the learned potential PET-MAD, and partly relaxed in r²SCAN with the channel's inner planes held. The barriers use this stack's line-up, HSE06 edges for the channel, and dielectric-dependent PBE0 edges for the vibrating glass. The channel is two mirrored halves, whose backs are capped with hydrogen and face each other across a gap.", "check_against_measurements": {"summary": "Barriers for holes were compared with 18 photoemission values from three groups, mostly of simple oxides on GaN. A change of insulator within one group's values was 0.63 eV off, against 1.03 eV for predicting no change, but among the metal oxides alone it was hardly better than predicting no change. Barriers for electrons failed the same check (1.6 eV off, no better than no change), and oxynitrides, the interface's own dipole and the other properties are unchecked.", "properties": {"barrier for holes": {"bar": "missed, with an error in a change of 0.63 eV, where 0.5 was allowed and predicting no change gives 1.03", "least_change_taken_as_resolved": "0.65 eV"}}, "failed": {"barrier for electrons": "an error in a change of 1.63 eV, against a bar of 0.50 and 1.60 for predicting no change"}}, "known_limit": "Against 12 measured cases on GaN and SiC, ten of this method's conduction edges were within about 0.8 eV, as often high as low. MgO's was about 3 eV too low, and that of an oxide of Al and Ti 1.5 eV too high. So a change in the barrier for electrons between insulators was no better than predicting none.", "caveats": ["By our own rule, a cell is partly crystallised if its cations' strongest Bragg peak is over half a perfect crystal's. Glassy ones have 0.15 to 0.4 of it, and some lie between.", "The hybrid's gaps of these glasses can miss those of real films by about 2 eV either way. Silica's is 9.9 eV against a measured 8.9 (Afanas'ev and Stesmans, 2000), and MgO's barriers on GaN are 2.3 eV for holes and 0.1 for electrons, against a measured 1.2 and 2.8 (Supardan and colleagues, 2019)."], "why_null": "On GaN, this method put the conduction edge about 3 eV too low for MgO, and 1.5 eV too high for an oxide of Al and Ti, so it gives no barrier for electrons for insulators like those.", "quench_ps": 13.8, "partly_crystallised": false, "strongest_bragg_peak_of_the_cations": 0.255, "barriers_ev": {"electrons": null, "holes": 1.551}, "r2scan_gap_at_one_k_point_ev": 2.503, "largest_force_left_ev_angstrom": 0.095, "structure_from_learned_potential": {"lattice_angstrom": [[9.228, 5.328, 0.0], [-9.228, 5.328, 0.0], [0.0, 0.0, 45.016]], "sites_fractional": [["Si", 0.9969, 0.5033, 0.6101], ["Si", 0.1629, 0.8362, 0.6084], ["Si", 0.9941, 0.0076, 0.6104], ["Si", 0.1663, 0.3359, 0.6084], ["Si", 0.3275, 0.6666, 0.6091], ["Si", 0.3278, 0.1665, 0.6051], ["Si", 0.4933, 0.4985, 0.61], ["Si", 0.6598, 0.8332, 0.6107], ["Si", 0.4956, 0.0031, 0.6095], ["Si", 0.6597, 0.3337, 0.6081], ["Si", 0.8282, 0.6684, 0.6105], ["Si", 0.8264, 0.1659, 0.6078], ["C", 0.1624, 0.6679, 0.5947], ["C", 0.3298, 0.0002, 0.5937], ["C", 0.1607, 0.167, 0.5945], ["C", 0.3315, 0.5023, 0.5947], ["C", 0.4957, 0.8353, 0.5959], ["C", 0.4959, 0.3357, 0.5937], ["C", 0.6614, 0.6663, 0.5963], ["C", 0.8271, 0.9991, 0.595], ["C", 0.6624, 0.1688, 0.5947], ["C", 0.829, 0.5015, 0.5961], ["C", 0.9943, 0.8375, 0.5966], ["C", 0.9967, 0.335, 0.5958], ["Si", 0.1661, 0.6668, 0.553], ["Si", 0.333, 0.9995, 0.5523], ["Si", 0.1649, 0.1661, 0.5525], ["Si", 0.3333, 0.5006, 0.5529], ["Si", 0.4993, 0.8338, 0.5534], ["Si", 0.4998, 0.3345, 0.5522], ["Si", 0.6656, 0.6665, 0.5536], ["Si", 0.8322, 0.9992, 0.553], ["Si", 0.6659, 0.1669, 0.5527], ["Si", 0.8327, 0.5005, 0.5533], ["Si", 0.9986, 0.8343, 0.5535], ["Si", 0.9996, 0.3341, 0.5532], ["C", 0.1667, 0.5, 0.539], ["C", 0.3333, 0.8333, 0.539], ["C", 0.1667, 1.0, 0.539], ["C", 0.3333, 0.3333, 0.539], ["C", 0.5, 0.6667, 0.539], ["C", 0.5, 0.1667, 0.539], ["C", 0.6667, 0.5, 0.539], ["C", 0.8333, 0.8333, 0.539], ["C", 0.6667, 1.0, 0.539], ["C", 0.8333, 0.3333, 0.539], ["C", 0.0, 0.6667, 0.539], ["C", 0.0, 0.1667, 0.539], ["Si", 0.1667, 0.5, 0.4969], ["Si", 0.3333, 0.8333, 0.4969], ["Si", 0.1667, 1.0, 0.4969], ["Si", 0.3333, 0.3333, 0.4969], ["Si", 0.5, 0.6667, 0.4969], ["Si", 0.5, 0.1667, 0.4969], ["Si", 0.6667, 0.5, 0.4969], ["Si", 0.8333, 0.8333, 0.4969], ["Si", 0.6667, 1.0, 0.4969], ["Si", 0.8333, 0.3333, 0.4969], ["Si", 0.0, 0.6667, 0.4969], ["Si", 0.0, 0.1667, 0.4969], ["C", 0.1667, 0.6667, 0.4829], ["C", 0.3333, 0.0, 0.4829], ["C", 0.1667, 0.1667, 0.4829], ["C", 0.3333, 0.5, 0.4829], ["C", 0.5, 0.8333, 0.4829], ["C", 0.5, 0.3333, 0.4829], ["C", 0.6667, 0.6667, 0.4829], ["C", 0.8333, 0.0, 0.4829], ["C", 0.6667, 0.1667, 0.4829], ["C", 0.8333, 0.5, 0.4829], ["C", 0.0, 0.8333, 0.4829], ["C", 0.0, 0.3333, 0.4829], ["Si", 0.1667, 0.6667, 0.441], ["Si", 0.3333, 0.0, 0.441], ["Si", 0.1667, 0.1667, 0.441], ["Si", 0.3333, 0.5, 0.441], ["Si", 0.5, 0.8333, 0.441], ["Si", 0.5, 0.3333, 0.441], ["Si", 0.6667, 0.6667, 0.441], ["Si", 0.8333, 0.0, 0.441], ["Si", 0.6667, 0.1667, 0.441], ["Si", 0.8333, 0.5, 0.441], ["Si", 0.0, 0.8333, 0.441], ["Si", 0.0, 0.3333, 0.441], ["C", 1.0, 0.5, 0.4271], ["C", 0.1667, 0.8333, 0.4271], ["C", 0.0, 0.0, 0.4271], ["C", 0.1667, 0.3333, 0.4271], ["C", 0.3333, 0.6667, 0.4271], ["C", 0.3333, 0.1667, 0.4271], ["C", 0.5, 0.5, 0.4271], ["C", 0.6667, 0.8333, 0.4271], ["C", 0.5, 1.0, 0.4271], ["C", 0.6667, 0.3333, 0.4271], ["C", 0.8333, 0.6667, 0.4271], ["C", 0.8333, 0.1667, 0.4271], ["Si", 1.0, 0.5, 0.385], ["Si", 0.1667, 0.8333, 0.385], ["Si", 0.0, 0.0, 0.385], ["Si", 0.1667, 0.3333, 0.385], ["Si", 0.3333, 0.6667, 0.385], ["Si", 0.3333, 0.1667, 0.385], ["Si", 0.5, 0.5, 0.385], ["Si", 0.6667, 0.8333, 0.385], ["Si", 0.5, 1.0, 0.385], ["Si", 0.6667, 0.3333, 0.385], ["Si", 0.8333, 0.6667, 0.385], ["Si", 0.8333, 0.1667, 0.385], ["C", 0.1667, 0.6667, 0.371], ["C", 0.3333, 0.0, 0.371], ["C", 0.1667, 0.1667, 0.371], ["C", 0.3333, 0.5, 0.371], ["C", 0.5, 0.8333, 0.371], ["C", 0.5, 0.3333, 0.371], ["C", 0.6667, 0.6667, 0.371], ["C", 0.8333, 0.0, 0.371], ["C", 0.6667, 0.1667, 0.371], ["C", 0.8333, 0.5, 0.371], ["C", 0.0, 0.8333, 0.371], ["C", 0.0, 0.3333, 0.371], ["H", 0.1667, 0.6667, 0.3473], ["H", 0.3333, 0.0, 0.3473], ["H", 0.1667, 0.1667, 0.3473], ["H", 0.3333, 0.5, 0.3473], ["H", 0.5, 0.8333, 0.3473], ["H", 0.5, 0.3333, 0.3473], ["H", 0.6667, 0.6667, 0.3473], ["H", 0.8333, 0.0, 0.3473], ["H", 0.6667, 0.1667, 0.3473], ["H", 0.8333, 0.5, 0.3473], ["H", 0.0, 0.8333, 0.3473], ["H", 0.0, 0.3333, 0.3473], ["Si", 0.0103, 0.5038, 0.9993], ["Si", 0.163, 0.835, 0.9986], ["Si", 0.0044, 0.0067, 0.0023], ["Si", 0.1695, 0.3345, 0.0019], ["Si", 0.3423, 0.677, 0.001], ["Si", 0.3348, 0.1693, 0.0025], ["Si", 0.5071, 0.5036, 0.9992], ["Si", 0.6691, 0.8414, 0.0022], ["Si", 0.5055, 0.0053, 0.9999], ["Si", 0.6698, 0.3312, 0.9983], ["Si", 0.8363, 0.664, 0.9987], ["Si", 0.8413, 0.1712, 0.9983], ["C", 0.1723, 0.6736, 0.0135], ["C", 0.3337, 0.0002, 0.013], ["C", 0.1698, 0.1701, 0.0165], ["C", 0.3388, 0.5049, 0.0123], ["C", 0.5031, 0.8395, 0.0157], ["C", 0.5049, 0.3365, 0.0136], ["C", 0.671, 0.6702, 0.013], ["C", 0.8377, 0.0048, 0.0146], ["C", 0.6723, 0.1696, 0.0132], ["C", 0.8373, 0.4988, 0.0128], ["C", 0.9992, 0.8345, 0.0133], ["C", 0.0046, 0.3364, 0.0143], ["Si", 0.1676, 0.6683, 0.0558], ["Si", 0.3331, 0.9992, 0.0557], ["Si", 0.1668, 0.1671, 0.0573], ["Si", 0.3346, 0.501, 0.0558], ["Si", 0.5002, 0.8347, 0.0568], ["Si", 0.5015, 0.3344, 0.0559], ["Si", 0.6677, 0.6669, 0.0557], ["Si", 0.8341, 0.0013, 0.0563], ["Si", 0.668, 0.1678, 0.0555], ["Si", 0.8338, 0.4991, 0.0553], ["Si", 0.9995, 0.8329, 0.0558], ["Si", 0.0002, 0.3336, 0.056], ["C", 0.1667, 0.5, 0.0698], ["C", 0.3333, 0.8333, 0.0698], ["C", 0.1667, 1.0, 0.0698], ["C", 0.3333, 0.3333, 0.0698], ["C", 0.5, 0.6667, 0.0698], ["C", 0.5, 0.1667, 0.0698], ["C", 0.6667, 0.5, 0.0698], ["C", 0.8333, 0.8333, 0.0698], ["C", 0.6667, 1.0, 0.0698], ["C", 0.8333, 0.3333, 0.0698], ["C", 0.0, 0.6667, 0.0698], ["C", 0.0, 0.1667, 0.0698], ["Si", 0.1667, 0.5, 0.1119], ["Si", 0.3333, 0.8333, 0.1119], ["Si", 0.1667, 1.0, 0.1119], ["Si", 0.3333, 0.3333, 0.1119], ["Si", 0.5, 0.6667, 0.1119], ["Si", 0.5, 0.1667, 0.1119], ["Si", 0.6667, 0.5, 0.1119], ["Si", 0.8333, 0.8333, 0.1119], ["Si", 0.6667, 1.0, 0.1119], ["Si", 0.8333, 0.3333, 0.1119], ["Si", 0.0, 0.6667, 0.1119], ["Si", 0.0, 0.1667, 0.1119], ["C", 0.1667, 0.6667, 0.1259], ["C", 0.3333, 0.0, 0.1259], ["C", 0.1667, 0.1667, 0.1259], ["C", 0.3333, 0.5, 0.1259], ["C", 0.5, 0.8333, 0.1259], ["C", 0.5, 0.3333, 0.1259], ["C", 0.6667, 0.6667, 0.1259], ["C", 0.8333, 0.0, 0.1259], ["C", 0.6667, 0.1667, 0.1259], ["C", 0.8333, 0.5, 0.1259], ["C", 0.0, 0.8333, 0.1259], ["C", 0.0, 0.3333, 0.1259], ["Si", 0.1667, 0.6667, 0.1678], ["Si", 0.3333, 0.0, 0.1678], ["Si", 0.1667, 0.1667, 0.1678], ["Si", 0.3333, 0.5, 0.1678], ["Si", 0.5, 0.8333, 0.1678], ["Si", 0.5, 0.3333, 0.1678], ["Si", 0.6667, 0.6667, 0.1678], ["Si", 0.8333, 0.0, 0.1678], ["Si", 0.6667, 0.1667, 0.1678], ["Si", 0.8333, 0.5, 0.1678], ["Si", 0.0, 0.8333, 0.1678], ["Si", 0.0, 0.3333, 0.1678], ["C", 1.0, 0.5, 0.1817], ["C", 0.1667, 0.8333, 0.1817], ["C", 0.0, 0.0, 0.1817], ["C", 0.1667, 0.3333, 0.1817], ["C", 0.3333, 0.6667, 0.1817], ["C", 0.3333, 0.1667, 0.1817], ["C", 0.5, 0.5, 0.1817], ["C", 0.6667, 0.8333, 0.1817], ["C", 0.5, 1.0, 0.1817], ["C", 0.6667, 0.3333, 0.1817], ["C", 0.8333, 0.6667, 0.1817], ["C", 0.8333, 0.1667, 0.1817], ["Si", 1.0, 0.5, 0.2237], ["Si", 0.1667, 0.8333, 0.2237], ["Si", 0.0, 0.0, 0.2237], ["Si", 0.1667, 0.3333, 0.2237], ["Si", 0.3333, 0.6667, 0.2237], ["Si", 0.3333, 0.1667, 0.2237], ["Si", 0.5, 0.5, 0.2237], ["Si", 0.6667, 0.8333, 0.2237], ["Si", 0.5, 1.0, 0.2237], ["Si", 0.6667, 0.3333, 0.2237], ["Si", 0.8333, 0.6667, 0.2237], ["Si", 0.8333, 0.1667, 0.2237], ["C", 0.1667, 0.6667, 0.2377], ["C", 0.3333, 0.0, 0.2377], ["C", 0.1667, 0.1667, 0.2377], ["C", 0.3333, 0.5, 0.2377], ["C", 0.5, 0.8333, 0.2377], ["C", 0.5, 0.3333, 0.2377], ["C", 0.6667, 0.6667, 0.2377], ["C", 0.8333, 0.0, 0.2377], ["C", 0.6667, 0.1667, 0.2377], ["C", 0.8333, 0.5, 0.2377], ["C", 0.0, 0.8333, 0.2377], ["C", 0.0, 0.3333, 0.2377], ["H", 0.1667, 0.6667, 0.2615], ["H", 0.3333, 0.0, 0.2615], ["H", 0.1667, 0.1667, 0.2615], ["H", 0.3333, 0.5, 0.2615], ["H", 0.5, 0.8333, 0.2615], ["H", 0.5, 0.3333, 0.2615], ["H", 0.6667, 0.6667, 0.2615], ["H", 0.8333, 0.0, 0.2615], ["H", 0.6667, 0.1667, 0.2615], ["H", 0.8333, 0.5, 0.2615], ["H", 0.0, 0.8333, 0.2615], ["H", 0.0, 0.3333, 0.2615], ["Mg", 0.4842, 0.5761, 0.9186], ["O", 0.9845, 0.0319, 0.6481], ["Mg", 0.0322, 0.0448, 0.8918], ["O", 0.6576, 0.8636, 0.9667], ["Mg", 0.6557, 0.5003, 0.6719], ["O", 0.3131, 0.1673, 0.9666], ["O", 0.6531, 0.1118, 0.9131], ["O", 0.829, 0.6662, 0.6475], ["N", 0.1849, 0.2705, 0.8085], ["O", 0.1635, 0.8379, 0.6444], ["O", 0.784, 0.2489, 0.7631], ["Mg", 0.5403, 0.8761, 0.8845], ["O", 0.0576, 0.3215, 0.7444], ["Mg", 0.192, 0.9789, 0.8356], ["N", 0.1846, 0.609, 0.8632], ["O", 0.3272, 0.5635, 0.8151], ["O", 0.2936, 0.1837, 0.8566], ["Si", 0.6219, 0.1751, 0.8486], ["Mg", 0.5142, 0.6142, 0.8403], ["Si", 0.671, 0.4928, 0.9453], ["O", 0.371, 0.7048, 0.964], ["Mg", 0.4949, 0.249, 0.791], ["O", 0.6024, 0.8267, 0.8484], ["N", 0.9338, 0.8552, 0.9167], ["Si", 0.5034, 0.8501, 0.9444], ["N", 0.913, 0.6225, 0.8628], ["Mg", 0.7612, 0.623, 0.7283], ["O", 0.024, 0.0328, 0.9655], ["O", 0.9586, 0.6164, 0.7471], ["O", 0.3976, 0.5196, 0.8775], ["N", 0.6514, 0.3252, 0.9588], ["O", 0.4863, 0.4881, 0.6472], ["O", 0.6545, 0.8289, 0.647], ["N", 0.1749, 0.718, 0.7014], ["O", 0.8629, 0.1766, 0.9628], ["O", 0.2102, 0.4961, 0.9162], ["N", 0.1132, 0.3141, 0.8645], ["O", 0.7287, 0.7025, 0.8213], ["O", 0.7808, 0.1965, 0.8604], ["Mg", 0.8252, 0.951, 0.9384], ["O", 0.4972, 0.2213, 0.7483], ["N", 0.8578, 0.113, 0.8039], ["O", 0.6327, 0.1864, 0.8124], ["Si", 0.0811, 0.691, 0.8761], ["Mg", 0.5584, 0.7771, 0.7558], ["O", 0.3231, 0.441, 0.7598], ["N", 0.2849, 0.5287, 0.7038], ["O", 0.0415, 0.4949, 0.8097], ["O", 0.3842, 0.8405, 0.9166], ["Si", 0.478, 0.1676, 0.6583], ["O", 0.4607, 0.8144, 0.6955], ["Si", 0.178, 0.1716, 0.9511], ["O", 0.8144, 0.1483, 0.6442], ["Mg", 0.7829, 0.4385, 0.8857], ["O", 0.0464, 0.5131, 0.9642], ["O", 0.1756, 0.3341, 0.6443], ["N", 0.5721, 0.9468, 0.7811], ["O", 0.5829, 0.7928, 0.9188], ["Mg", 0.0089, 0.6845, 0.6676], ["O", 0.3093, 0.0435, 0.7953], ["Si", 0.5652, 0.1587, 0.9387], ["Si", 0.6592, 0.5805, 0.7932], ["O", 0.4466, 0.1603, 0.9162], ["Si", 0.7168, 0.1135, 0.7869], ["Mg", 0.8682, 0.2328, 0.7221], ["Mg", 0.8101, 0.928, 0.8265], ["Mg", 0.4894, 0.8851, 0.823], ["O", 0.6079, 0.3027, 0.8634], ["O", 0.6536, 0.6589, 0.6961], ["O", 0.0022, 0.515, 0.6464], ["Mg", 0.3, 0.1483, 0.7284], ["Si", 0.9857, 0.7595, 0.9376], ["N", 0.4436, 0.1994, 0.6925], ["Si", 0.8124, 0.189, 0.8968], ["Si", 0.1523, 0.9635, 0.7772], ["O", 0.3224, 0.6611, 0.6456], ["O", 0.3379, 0.1709, 0.6417], ["O", 0.82, 0.0099, 0.6922], ["Si", 0.0689, 0.7441, 0.7256], ["O", 0.6685, 0.163, 0.7077], ["O", 0.6987, 0.4292, 0.7111], ["N", 0.4936, 0.448, 0.8055], ["Mg", 0.3509, 0.9808, 0.894], ["Mg", 0.1373, 0.4698, 0.6686], ["O", 0.0419, 0.859, 0.8025], ["N", 0.5146, 0.0081, 0.9616], ["Mg", 0.6305, 0.9991, 0.6787], ["Mg", 0.3578, 0.8801, 0.7718], ["Mg", 0.9026, 0.4565, 0.7737], ["O", 0.7684, 0.5147, 0.7927], ["O", 0.2787, 0.7759, 0.8123], ["Mg", 0.4916, 0.6594, 0.6731], ["O", 0.1225, 0.0724, 0.7585], ["N", 0.8332, 0.6399, 0.96], ["Mg", 0.3207, 0.833, 0.6655], ["O", 0.1819, 0.8659, 0.8704], ["O", 0.1707, 0.3138, 0.965], ["Si", 0.5884, 0.2554, 0.7164], ["O", 0.1871, 0.8794, 0.7493], ["Si", 0.924, 0.1303, 0.6677], ["N", 0.4898, 0.0207, 0.6478], ["O", 0.0548, 0.6793, 0.9142], ["Mg", 0.8044, 0.6992, 0.888], ["O", 0.6291, 0.319, 0.6451], ["O", 0.0255, 0.0366, 0.8475], ["O", 0.8748, 0.0837, 0.9035], ["Mg", 0.3134, 0.3082, 0.6703], ["Mg", 0.448, 0.3047, 0.8865], ["Si", 0.1642, 0.2127, 0.844], ["Mg", 0.2033, 0.6598, 0.9364], ["Mg", 0.8137, 0.8264, 0.6762], ["O", 0.4941, 0.0123, 0.8585], ["Mg", 0.0338, 0.1791, 0.7759], ["O", 0.1299, 0.8209, 0.9617], ["O", 0.5307, 0.5072, 0.9619], ["Si", 0.3273, 0.4222, 0.7956], ["Si", 0.2197, 0.3912, 0.729], ["Si", 0.3133, 0.6931, 0.7142], ["Si", 0.2005, 0.6099, 0.8238], ["Mg", 0.9054, 0.6686, 0.8202], ["O", 0.3541, 0.7241, 0.7489], ["O", 0.9941, 0.2787, 0.6861], ["O", 0.2378, 0.2691, 0.7111], ["O", 0.9585, 0.7743, 0.7048], ["Mg", 0.0215, 0.3513, 0.9399], ["O", 0.8935, 0.3546, 0.907], ["O", 0.6648, 0.6683, 0.763], ["N", 0.6444, 0.5071, 0.9088], ["Mg", 0.9706, 0.2946, 0.8302], ["O", 0.1897, 0.1808, 0.9166], ["Si", 0.2208, 0.4776, 0.8802]]}, "structure_after_r2scan": {"lattice_angstrom": [[9.228, 5.328, 0.0], [-9.228, 5.328, 0.0], [0.0, 0.0, 45.016]], "sites_fractional": [["Si", 0.9976, 0.4994, 0.6099], ["Si", 0.1636, 0.8329, 0.6085], ["Si", 0.9952, 0.0042, 0.6098], ["Si", 0.167, 0.3328, 0.6082], ["Si", 0.3281, 0.6627, 0.6089], ["Si", 0.3287, 0.1634, 0.6053], ["Si", 0.4942, 0.4952, 0.6097], ["Si", 0.6607, 0.8297, 0.6104], ["Si", 0.4959, 0.9991, 0.6092], ["Si", 0.6603, 0.3299, 0.6078], ["Si", 0.8293, 0.6651, 0.6102], ["Si", 0.8274, 0.1625, 0.6078], ["C", 0.1629, 0.6651, 0.5946], ["C", 0.3301, 0.9974, 0.5937], ["C", 0.1622, 0.1644, 0.5944], ["C", 0.332, 0.4992, 0.5945], ["C", 0.4963, 0.832, 0.5957], ["C", 0.4965, 0.3324, 0.5937], ["C", 0.6626, 0.6636, 0.5962], ["C", 0.8279, 0.9963, 0.5948], ["C", 0.6634, 0.1655, 0.5947], ["C", 0.8294, 0.4983, 0.596], ["C", 0.9954, 0.8348, 0.5965], ["C", 0.997, 0.3315, 0.5957], ["Si", 0.1662, 0.6662, 0.5531], ["Si", 0.3329, 0.9988, 0.5524], ["Si", 0.1653, 0.1658, 0.5525], ["Si", 0.3335, 0.5001, 0.5529], ["Si", 0.4994, 0.8332, 0.5534], ["Si", 0.4998, 0.3339, 0.5523], ["Si", 0.6658, 0.666, 0.5536], ["Si", 0.8323, 0.9986, 0.553], ["Si", 0.666, 0.1662, 0.5528], ["Si", 0.8327, 0.4997, 0.5534], ["Si", 0.9988, 0.8339, 0.5536], ["Si", 0.9997, 0.3334, 0.5533], ["C", 0.1667, 0.5, 0.539], ["C", 0.3333, 0.8333, 0.539], ["C", 0.1667, 1.0, 0.539], ["C", 0.3333, 0.3333, 0.539], ["C", 0.5, 0.6667, 0.539], ["C", 0.5, 0.1667, 0.539], ["C", 0.6667, 0.5, 0.539], ["C", 0.8333, 0.8333, 0.539], ["C", 0.6667, 1.0, 0.539], ["C", 0.8333, 0.3333, 0.539], ["C", 0.0, 0.6667, 0.539], ["C", 0.0, 0.1667, 0.539], ["Si", 0.1667, 0.5, 0.4969], ["Si", 0.3333, 0.8333, 0.4969], ["Si", 0.1667, 1.0, 0.4969], ["Si", 0.3333, 0.3333, 0.4969], ["Si", 0.5, 0.6667, 0.4969], ["Si", 0.5, 0.1667, 0.4969], ["Si", 0.6667, 0.5, 0.4969], ["Si", 0.8333, 0.8333, 0.4969], ["Si", 0.6667, 1.0, 0.4969], ["Si", 0.8333, 0.3333, 0.4969], ["Si", 0.0, 0.6667, 0.4969], ["Si", 0.0, 0.1667, 0.4969], ["C", 0.1667, 0.6667, 0.4829], ["C", 0.3333, 0.0, 0.4829], ["C", 0.1667, 0.1667, 0.4829], ["C", 0.3333, 0.5, 0.4829], ["C", 0.5, 0.8333, 0.4829], ["C", 0.5, 0.3333, 0.4829], ["C", 0.6667, 0.6667, 0.4829], ["C", 0.8333, 0.0, 0.4829], ["C", 0.6667, 0.1667, 0.4829], ["C", 0.8333, 0.5, 0.4829], ["C", 0.0, 0.8333, 0.4829], ["C", 0.0, 0.3333, 0.4829], ["Si", 0.1667, 0.6667, 0.441], ["Si", 0.3333, 0.0, 0.441], ["Si", 0.1667, 0.1667, 0.441], ["Si", 0.3333, 0.5, 0.441], ["Si", 0.5, 0.8333, 0.441], ["Si", 0.5, 0.3333, 0.441], ["Si", 0.6667, 0.6667, 0.441], ["Si", 0.8333, 0.0, 0.441], ["Si", 0.6667, 0.1667, 0.441], ["Si", 0.8333, 0.5, 0.441], ["Si", 0.0, 0.8333, 0.441], ["Si", 0.0, 0.3333, 0.441], ["C", 1.0, 0.5, 0.4271], ["C", 0.1667, 0.8333, 0.4271], ["C", 0.0, 0.0, 0.4271], ["C", 0.1667, 0.3333, 0.4271], ["C", 0.3333, 0.6667, 0.4271], ["C", 0.3333, 0.1667, 0.4271], ["C", 0.5, 0.5, 0.4271], ["C", 0.6667, 0.8333, 0.4271], ["C", 0.5, 1.0, 0.4271], ["C", 0.6667, 0.3333, 0.4271], ["C", 0.8333, 0.6667, 0.4271], ["C", 0.8333, 0.1667, 0.4271], ["Si", 1.0, 0.5, 0.385], ["Si", 0.1667, 0.8333, 0.385], ["Si", 0.0, 0.0, 0.385], ["Si", 0.1667, 0.3333, 0.385], ["Si", 0.3333, 0.6667, 0.385], ["Si", 0.3333, 0.1667, 0.385], ["Si", 0.5, 0.5, 0.385], ["Si", 0.6667, 0.8333, 0.385], ["Si", 0.5, 1.0, 0.385], ["Si", 0.6667, 0.3333, 0.385], ["Si", 0.8333, 0.6667, 0.385], ["Si", 0.8333, 0.1667, 0.385], ["C", 0.1667, 0.6667, 0.371], ["C", 0.3333, 0.0, 0.371], ["C", 0.1667, 0.1667, 0.371], ["C", 0.3333, 0.5, 0.371], ["C", 0.5, 0.8333, 0.371], ["C", 0.5, 0.3333, 0.371], ["C", 0.6667, 0.6667, 0.371], ["C", 0.8333, 0.0, 0.371], ["C", 0.6667, 0.1667, 0.371], ["C", 0.8333, 0.5, 0.371], ["C", 0.0, 0.8333, 0.371], ["C", 0.0, 0.3333, 0.371], ["H", 0.1667, 0.6667, 0.3473], ["H", 0.3333, 0.0, 0.3473], ["H", 0.1667, 0.1667, 0.3473], ["H", 0.3333, 0.5, 0.3473], ["H", 0.5, 0.8333, 0.3473], ["H", 0.5, 0.3333, 0.3473], ["H", 0.6667, 0.6667, 0.3473], ["H", 0.8333, 0.0, 0.3473], ["H", 0.6667, 0.1667, 0.3473], ["H", 0.8333, 0.5, 0.3473], ["H", 0.0, 0.8333, 0.3473], ["H", 0.0, 0.3333, 0.3473], ["Si", 0.0105, 0.5009, 0.999], ["Si", 0.1625, 0.8318, 0.9983], ["Si", 0.003, 0.003, 0.0019], ["Si", 0.1687, 0.3313, 0.0017], ["Si", 0.3421, 0.6734, 0.0009], ["Si", 0.3339, 0.1667, 0.0022], ["Si", 0.5065, 0.5005, 0.999], ["Si", 0.6687, 0.8385, 0.0019], ["Si", 0.5047, 0.0019, 0.9996], ["Si", 0.6687, 0.3279, 0.9982], ["Si", 0.8358, 0.6607, 0.9983], ["Si", 0.8406, 0.1696, 0.9982], ["C", 0.1723, 0.6712, 0.0133], ["C", 0.3333, 0.998, 0.0128], ["C", 0.1689, 0.167, 0.0162], ["C", 0.3384, 0.5018, 0.0122], ["C", 0.5029, 0.8365, 0.0155], ["C", 0.504, 0.334, 0.0136], ["C", 0.6706, 0.6678, 0.0128], ["C", 0.8371, 0.0023, 0.0144], ["C", 0.6709, 0.1667, 0.0133], ["C", 0.8372, 0.4964, 0.0126], ["C", 0.9988, 0.8318, 0.0131], ["C", 0.0046, 0.3344, 0.0145], ["Si", 0.1677, 0.6679, 0.0556], ["Si", 0.3329, 0.9987, 0.0555], ["Si", 0.1665, 0.1665, 0.0571], ["Si", 0.3344, 0.5003, 0.0556], ["Si", 0.5001, 0.8343, 0.0566], ["Si", 0.5011, 0.3337, 0.0557], ["Si", 0.6676, 0.6665, 0.0555], ["Si", 0.834, 0.0008, 0.0561], ["Si", 0.6678, 0.1672, 0.0554], ["Si", 0.8337, 0.4985, 0.0551], ["Si", 0.9992, 0.8324, 0.0556], ["Si", 0.0001, 0.3332, 0.0559], ["C", 0.1667, 0.5, 0.0698], ["C", 0.3333, 0.8333, 0.0698], ["C", 0.1667, 1.0, 0.0698], ["C", 0.3333, 0.3333, 0.0698], ["C", 0.5, 0.6667, 0.0698], ["C", 0.5, 0.1667, 0.0698], ["C", 0.6667, 0.5, 0.0698], ["C", 0.8333, 0.8333, 0.0698], ["C", 0.6667, 1.0, 0.0698], ["C", 0.8333, 0.3333, 0.0698], ["C", 0.0, 0.6667, 0.0698], ["C", 0.0, 0.1667, 0.0698], ["Si", 0.1667, 0.5, 0.1119], ["Si", 0.3333, 0.8333, 0.1119], ["Si", 0.1667, 1.0, 0.1119], ["Si", 0.3333, 0.3333, 0.1119], ["Si", 0.5, 0.6667, 0.1119], ["Si", 0.5, 0.1667, 0.1119], ["Si", 0.6667, 0.5, 0.1119], ["Si", 0.8333, 0.8333, 0.1119], ["Si", 0.6667, 1.0, 0.1119], ["Si", 0.8333, 0.3333, 0.1119], ["Si", 0.0, 0.6667, 0.1119], ["Si", 0.0, 0.1667, 0.1119], ["C", 0.1667, 0.6667, 0.1259], ["C", 0.3333, 0.0, 0.1259], ["C", 0.1667, 0.1667, 0.1259], ["C", 0.3333, 0.5, 0.1259], ["C", 0.5, 0.8333, 0.1259], ["C", 0.5, 0.3333, 0.1259], ["C", 0.6667, 0.6667, 0.1259], ["C", 0.8333, 0.0, 0.1259], ["C", 0.6667, 0.1667, 0.1259], ["C", 0.8333, 0.5, 0.1259], ["C", 0.0, 0.8333, 0.1259], ["C", 0.0, 0.3333, 0.1259], ["Si", 0.1667, 0.6667, 0.1678], ["Si", 0.3333, 0.0, 0.1678], ["Si", 0.1667, 0.1667, 0.1678], ["Si", 0.3333, 0.5, 0.1678], ["Si", 0.5, 0.8333, 0.1678], ["Si", 0.5, 0.3333, 0.1678], ["Si", 0.6667, 0.6667, 0.1678], ["Si", 0.8333, 0.0, 0.1678], ["Si", 0.6667, 0.1667, 0.1678], ["Si", 0.8333, 0.5, 0.1678], ["Si", 0.0, 0.8333, 0.1678], ["Si", 0.0, 0.3333, 0.1678], ["C", 1.0, 0.5, 0.1817], ["C", 0.1667, 0.8333, 0.1817], ["C", 0.0, 0.0, 0.1817], ["C", 0.1667, 0.3333, 0.1817], ["C", 0.3333, 0.6667, 0.1817], ["C", 0.3333, 0.1667, 0.1817], ["C", 0.5, 0.5, 0.1817], ["C", 0.6667, 0.8333, 0.1817], ["C", 0.5, 1.0, 0.1817], ["C", 0.6667, 0.3333, 0.1817], ["C", 0.8333, 0.6667, 0.1817], ["C", 0.8333, 0.1667, 0.1817], ["Si", 1.0, 0.5, 0.2237], ["Si", 0.1667, 0.8333, 0.2237], ["Si", 0.0, 0.0, 0.2237], ["Si", 0.1667, 0.3333, 0.2237], ["Si", 0.3333, 0.6667, 0.2237], ["Si", 0.3333, 0.1667, 0.2237], ["Si", 0.5, 0.5, 0.2237], ["Si", 0.6667, 0.8333, 0.2237], ["Si", 0.5, 1.0, 0.2237], ["Si", 0.6667, 0.3333, 0.2237], ["Si", 0.8333, 0.6667, 0.2237], ["Si", 0.8333, 0.1667, 0.2237], ["C", 0.1667, 0.6667, 0.2377], ["C", 0.3333, 0.0, 0.2377], ["C", 0.1667, 0.1667, 0.2377], ["C", 0.3333, 0.5, 0.2377], ["C", 0.5, 0.8333, 0.2377], ["C", 0.5, 0.3333, 0.2377], ["C", 0.6667, 0.6667, 0.2377], ["C", 0.8333, 0.0, 0.2377], ["C", 0.6667, 0.1667, 0.2377], ["C", 0.8333, 0.5, 0.2377], ["C", 0.0, 0.8333, 0.2377], ["C", 0.0, 0.3333, 0.2377], ["H", 0.1667, 0.6667, 0.2615], ["H", 0.3333, 0.0, 0.2615], ["H", 0.1667, 0.1667, 0.2615], ["H", 0.3333, 0.5, 0.2615], ["H", 0.5, 0.8333, 0.2615], ["H", 0.5, 0.3333, 0.2615], ["H", 0.6667, 0.6667, 0.2615], ["H", 0.8333, 0.0, 0.2615], ["H", 0.6667, 0.1667, 0.2615], ["H", 0.8333, 0.5, 0.2615], ["H", 0.0, 0.8333, 0.2615], ["H", 0.0, 0.3333, 0.2615], ["Mg", 0.4755, 0.562, 0.919], ["O", 0.9862, 0.027, 0.6475], ["Mg", 0.0321, 0.0341, 0.8918], ["O", 0.6575, 0.8587, 0.9662], ["Mg", 0.6571, 0.491, 0.6717], ["O", 0.3115, 0.1641, 0.9662], ["O", 0.6556, 0.1092, 0.9135], ["O", 0.8308, 0.6616, 0.6472], ["N", 0.1897, 0.2523, 0.8084], ["O", 0.1643, 0.8315, 0.6444], ["O", 0.784, 0.2311, 0.7629], ["Mg", 0.5227, 0.8429, 0.8831], ["O", 0.0585, 0.3072, 0.7444], ["Mg", 0.1927, 0.9667, 0.8352], ["N", 0.1894, 0.5979, 0.8629], ["O", 0.3274, 0.5462, 0.8145], ["O", 0.297, 0.1707, 0.8571], ["Si", 0.6232, 0.1575, 0.8488], ["Mg", 0.5153, 0.5966, 0.8395], ["Si", 0.6703, 0.4855, 0.9448], ["O", 0.3719, 0.699, 0.9639], ["Mg", 0.4999, 0.2347, 0.7912], ["O", 0.6006, 0.8077, 0.8476], ["N", 0.935, 0.8412, 0.9151], ["Si", 0.5044, 0.8441, 0.9443], ["N", 0.9162, 0.6084, 0.8622], ["Mg", 0.7635, 0.611, 0.7279], ["O", 0.0207, 0.0255, 0.9649], ["O", 0.9638, 0.5974, 0.747], ["O", 0.3992, 0.51, 0.8771], ["N", 0.6496, 0.3191, 0.9587], ["O", 0.4882, 0.4831, 0.6468], ["O", 0.6556, 0.8233, 0.6468], ["N", 0.1772, 0.7035, 0.7009], ["O", 0.8612, 0.1799, 0.9629], ["O", 0.2158, 0.4881, 0.9161], ["N", 0.116, 0.3023, 0.8641], ["O", 0.7328, 0.6872, 0.821], ["O", 0.7805, 0.177, 0.8606], ["Mg", 0.8147, 0.921, 0.9359], ["O", 0.5006, 0.2101, 0.7483], ["N", 0.8601, 0.097, 0.8038], ["O", 0.634, 0.1681, 0.8126], ["Si", 0.084, 0.6787, 0.8757], ["Mg", 0.5584, 0.7586, 0.7562], ["O", 0.324, 0.4214, 0.7594], ["N", 0.2871, 0.5142, 0.7034], ["O", 0.0426, 0.4777, 0.8099], ["O", 0.3847, 0.8308, 0.9163], ["Si", 0.4793, 0.1608, 0.6583], ["O", 0.462, 0.8024, 0.6951], ["Si", 0.1743, 0.165, 0.951], ["O", 0.8159, 0.142, 0.6442], ["Mg", 0.7863, 0.4251, 0.8852], ["O", 0.0473, 0.5085, 0.964], ["O", 0.1772, 0.3306, 0.644], ["N", 0.575, 0.9303, 0.7805], ["O", 0.5824, 0.7819, 0.9187], ["Mg", 0.01, 0.6764, 0.6673], ["O", 0.3124, 0.0286, 0.7947], ["Si", 0.5657, 0.1521, 0.9387], ["Si", 0.6625, 0.5648, 0.7931], ["O", 0.4464, 0.1509, 0.9161], ["Si", 0.7189, 0.0967, 0.7869], ["Mg", 0.8682, 0.2173, 0.7222], ["Mg", 0.8124, 0.9123, 0.8264], ["Mg", 0.4909, 0.8698, 0.8223], ["O", 0.6112, 0.2878, 0.8629], ["O", 0.656, 0.6494, 0.6958], ["O", 0.0028, 0.5081, 0.646], ["Mg", 0.3037, 0.1403, 0.7285], ["Si", 0.9863, 0.7482, 0.9369], ["N", 0.4476, 0.1928, 0.6925], ["Si", 0.8126, 0.1753, 0.8971], ["Si", 0.1552, 0.9484, 0.7768], ["O", 0.3236, 0.6551, 0.6453], ["O", 0.3394, 0.1659, 0.6419], ["O", 0.8218, 0.0007, 0.6919], ["Si", 0.0712, 0.7265, 0.7257], ["O", 0.6692, 0.1509, 0.7074], ["O", 0.7024, 0.4182, 0.7106], ["N", 0.4963, 0.4341, 0.8052], ["Mg", 0.3525, 0.9726, 0.8936], ["Mg", 0.1364, 0.4629, 0.6686], ["O", 0.0436, 0.8457, 0.8021], ["N", 0.5136, 0.001, 0.9613], ["Mg", 0.6308, 0.9881, 0.6781], ["Mg", 0.3604, 0.8657, 0.7714], ["Mg", 0.9054, 0.4384, 0.7737], ["O", 0.7706, 0.4981, 0.7922], ["O", 0.2798, 0.7589, 0.8114], ["Mg", 0.4944, 0.6512, 0.6723], ["O", 0.1251, 0.0569, 0.7579], ["N", 0.8319, 0.6342, 0.9595], ["Mg", 0.3213, 0.8247, 0.6656], ["O", 0.1852, 0.8529, 0.8697], ["O", 0.1687, 0.3082, 0.9649], ["Si", 0.5916, 0.2451, 0.7164], ["O", 0.188, 0.8617, 0.7492], ["Si", 0.9252, 0.1225, 0.6675], ["N", 0.4902, 0.0139, 0.6476], ["O", 0.0573, 0.6686, 0.9138], ["Mg", 0.8053, 0.6855, 0.8863], ["O", 0.6296, 0.313, 0.6449], ["O", 0.0285, 0.0238, 0.8475], ["O", 0.8711, 0.067, 0.9037], ["Mg", 0.3125, 0.3024, 0.67], ["Mg", 0.454, 0.2952, 0.886], ["Si", 0.1677, 0.2, 0.8442], ["Mg", 0.2052, 0.6513, 0.9364], ["Mg", 0.8135, 0.8169, 0.6757], ["O", 0.4944, 0.9954, 0.8586], ["Mg", 0.0369, 0.1639, 0.776], ["O", 0.1293, 0.8137, 0.9613], ["O", 0.531, 0.5024, 0.9615], ["Si", 0.3291, 0.4052, 0.7954], ["Si", 0.2196, 0.3759, 0.7286], ["Si", 0.316, 0.6792, 0.7138], ["Si", 0.2022, 0.5938, 0.8234], ["Mg", 0.9102, 0.6534, 0.8193], ["O", 0.3556, 0.7089, 0.7485], ["O", 0.9946, 0.2702, 0.6861], ["O", 0.2333, 0.2523, 0.7103], ["O", 0.9603, 0.7579, 0.7052], ["Mg", 0.021, 0.3452, 0.94], ["O", 0.8996, 0.3436, 0.9058], ["O", 0.6676, 0.6527, 0.763], ["N", 0.644, 0.4953, 0.9082], ["Mg", 0.9677, 0.2765, 0.8308], ["O", 0.1852, 0.174, 0.9166], ["Si", 0.2219, 0.4652, 0.88]]}, "definitions": "The barrier for holes is the channel's valence edge less the insulator's, and that for electrons is the insulator's conduction edge less the channel's. By our own rule, the glass's valence edge passes over one filled level for every 20 anions, which in oxides usually puts it 0.2 to 0.7 eV under the highest, and with nitrogen can put it further. Its conduction edge passes over up to as many empty levels that are spread over fewer than ten atoms.", "run_times": ["r²SCAN and HSE06 on the channel's crystal (8 atoms): 8 s on 16 vCPUs (Intel Xeon).", "melt, quench and vibrations of the glass with PET-MAD, 6 runs (125 atoms): 2,626 to 3,524 s each on 4 vCPUs (AMD EPYC).", "r²SCAN relaxation of the glass in the DFT code, 6 runs (125 atoms): 134 to 455 s each on 16 vCPUs (AMD EPYC, Intel Xeon).", "levels of the glass in the DFT code, once with HSE06 and twice with dielectric-dependent PBE0, 6 runs (125 atoms): 234 to 472 s each on 16 vCPUs (AMD EPYC, Intel Xeon).", "melt and quench of the insulator on the channel with PET-MAD, 10 runs (299 atoms): 787 to 2,146 s each on 16 vCPUs (AMD EPYC, Intel Xeon).", "r²SCAN relaxation of the stack in the DFT code, 10 runs (395 atoms): 208 to 486 s each on 16 vCPUs (Intel Xeon)."]}